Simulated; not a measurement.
{"formula": "Ti9Se2", "space_group": "Pbam", "property": "vacancy", "of": {"defect": "Ti vacancy", "site": ["Ti", "4g", 0.2195, 0.2095, 0], "charge": 0}, "method": {"name": "r²SCAN supercell, relaxed in a fixed cell", "program": "dft", "known_error": "In 25 pure metals the vacancy's energy was 0.3 eV from the measured one on average and up to 1.1 eV off; no alloy or metallic compound was checked, and of magnetic compounds only two oxides, whose O vacancies were 0.3 and 0.9 eV too high."}, "notes": ["It is in an antiferromagnetic supercell of 132 atoms that repeats every 12.4 Å.", "An element's sites are numbered in the order in which the structure lists them.", "The remaining notes are on the crystal's structure and ground state.", "r²SCAN can give a metal moments that are too large, or that the real one lacks, and can choose the wrong order."], "caution": "Some of these results are doubtful; see the notes after them.", "structure": {"cell": {"a": 6.856, "b": 15.548, "c": 3.439}, "sites": [["Ti", "2a", 0, 0, 0], ["Ti", "4g", 0.1092, 0.4203, 0], ["Ti", "4g", 0.2195, 0.2095, 0], ["Ti", "4h", 0.0992, 0.8599, 0.5], ["Ti", "4h", 0.2165, 0.5555, 0.5], ["Se", "4h", 0.0159, 0.3019, 0.5]], "relaxed_in": "r²SCAN", "starting_structure": "a calculated one from the Materials Project"}, "values": {"formation_energy_with_its_atom_put_in_its_element_eV": 1.64, "the_same_with_no_atom_moved_eV": 1.82, "element_as": "ω-Ti (space group P6/mmm, lower in r²SCAN than its usual form)", "change_of_net_moment_muB": 0.1}, "ground_state": {"method": "r²SCAN", "program": "dft", "energy_above_hull_meV_per_atom": 8, "magnetic_order": "antiferromagnetic"}, "notes_on_the_results": {"notes": ["Of the sites that DFT relaxed, the cheapest is Ti3.", "Relaxing moves the nearest atoms: 4 Se by 0.04 Å inwards on average; 6 Ti by 0.04 Å inwards on average.", "A learned potential (PET-OMat) gave DFT its first guesses, and found no other low minimum by pushing the atoms around this vacancy. Also relaxed: another Ti3, 0.02 eV higher (its largest move is Ti's 0.16 Å); Ti2, 0.06 eV higher (its largest move is Ti's 0.15 Å); another Ti2, 0.07 eV higher (its largest move is Ti's 0.15 Å); Ti4, 0.17 eV higher; another Ti4, 0.17 eV higher; Ti5, 0.20 eV higher; another Ti5, 0.21 eV higher; Ti1, 0.52 eV higher. Part of that comparison is only on the relaxation's coarser k-points.", "The crystal lies above a mixture that has elemental Ti, so Ti's chemical potential in it may be above the element's, which would raise the energy by as much."]}, "run_times": {"this_property": ["Choice of a supercell: 2 s on 16 vCPUs (Intel Xeon).", "The learned potential PET-OMat, relaxations of a supercell with a vacancy (131 atoms, 9 defect positions): 7.3 min on 16 vCPUs (Intel Xeon).", "r²SCAN relaxation in a fixed cell, 14 runs (8 k-points, spin-polarised): from 12 min (131 atoms, 4 steps) to 70 min (131 atoms, 15 steps) on 16 vCPUs (Intel Xeon), summing to 6.0 h.", "r²SCAN single point, 12 runs (spin-polarised): from 1.9 min (44 atoms, 24 k-points) to 64 min (131 atoms, 72 k-points) on 16 vCPUs, summing to 3.8 h.", "r²SCAN single point, 2 runs (131 atoms, 72 k-points, spin-polarised): 14 to 24 min each on 32 vCPUs.", "r²SCAN single point, unfinished (131 atoms, 8 k-points, spin-polarised): 5.0 h on 16 vCPUs (Intel Xeon).", "Together these used 260 vCPU-hours.", "Its runs, timed or not, include those on the perfect crystal, but not any shared ones behind its element's energy."]}}